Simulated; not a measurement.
{"series": "Grain boundaries in Au (fcc): the misorientation of the (111) twin, on other planes through [1-10]", "what_changes": "the plane's inclination to (111)", "about": "These values are gathered from the members' own records, and the series may have further members that aren't given here. A pair of members is compared in the methods that have both. The methods disagree on it if two put it in opposite orders, each by more than any stated margin, and it's otherwise too close to tell if one is within that margin. Signs are counted likewise. A percentage is null where the mean size is within the margin. Agreement between methods doesn't show that they're right.", "quantities": [{"quantity": "the boundary's energy, in J/m²", "methods_and_checks": ["DFT at 0 K in the DFT code, on the lowest form that a search with potentials found, but for any that was set aside. r²SCAN relaxed it, and PBEsol and RPBE are single points, scaled to their own bulk volumes. The parted faces keep the boundary's repeat, with no larger reconstruction, and may keep part of the boundary. This sort missed its lab check, of clean boundaries in metals. The median of three of our higher-energy boundaries stood for a polycrystal. The energies were measured hot, and ours are at 0 K. Works of separation are unchecked."], "members": [{"member": "0.0°, Σ3 (111)[1-10] symmetric tilt boundary", "r²SCAN": 0.016, "PBEsol": 0.016, "RPBE": 0.013}, {"member": "25.2°, Σ3 (441)/(225)[1-10] asymmetric tilt boundary", "r²SCAN": 0.153, "PBEsol": 0.209, "RPBE": 0.126}, {"member": "29.5°, Σ3 (771)/(113)[1-10] asymmetric tilt boundary", "r²SCAN": 0.177, "PBEsol": 0.241, "RPBE": 0.146}, {"member": "35.3°, Σ3 (110)/(114)[1-10] asymmetric tilt boundary", "r²SCAN": 0.192, "PBEsol": 0.267, "RPBE": 0.158}, {"member": "43.3°, Σ3 (55-1)/(117)[1-10] asymmetric tilt boundary", "r²SCAN": 0.226, "PBEsol": 0.31, "RPBE": 0.188}, {"member": "54.7°, Σ3 (22-1)/(001)[1-10] asymmetric tilt boundary", "r²SCAN": 0.263, "PBEsol": 0.36, "RPBE": 0.218}, {"member": "62.1°, Σ3 (77-5)/(-1 -1 11)[1-10] asymmetric tilt boundary", "note": "With all its atoms free, the cleaved cell's thin grains or its second boundary changed, and r²SCAN's work of separation was 1.54 J/m². So the half of it around that boundary was held, which can leave the work a few per cent high.", "r²SCAN": 0.28, "PBEsol": 0.388, "RPBE": 0.23}, {"member": "70.5°, Σ3 (11-1)/(-1-15)[1-10] asymmetric tilt boundary", "note": "A lower candidate was set aside, since its grains had distorted to their middles or its relaxation hadn't ended.", "r²SCAN": 0.299, "PBEsol": 0.415, "RPBE": 0.244}, {"member": "80.0°, Σ3 (55-7)/(-1-13)[1-10] asymmetric tilt boundary", "note": "A lower candidate was set aside, since its grains had distorted to their middles or its relaxation hadn't ended. The grains are distorted even in their middles (an atom's neighbours lie up to 0.15 Å from their places), so the two boundaries interact. ", "r²SCAN": 0.27, "PBEsol": 0.379, "RPBE": 0.223}, {"member": "90.0°, Σ3 (112)[1-10] symmetric tilt boundary", "r²SCAN": 0.202, "PBEsol": 0.302, "RPBE": 0.165}], "agreement": {"margin": 0.02, "all methods": {"on_each_member's_sign": {"agree": 9, "disagree": 0, "too_close_to_tell": 1}, "on_each_pair's_order": {"agree": 36, "disagree": 0, "too_close_to_tell": 9}}, "PBEsol against r²SCAN": {"on_each_member's_sign": {"agree": 9, "disagree": 0, "too_close_to_tell": 1}, "on_each_pair's_order": {"agree": 38, "disagree": 0, "too_close_to_tell": 7}, "mean_difference": 0.0809, "mean_absolute_difference_as_percent_of_the_mean_size": 38.9, "mean_absolute_difference_in_changes_between_members_as_percent_of_their_mean_size": 41.6}, "RPBE against r²SCAN": {"on_each_member's_sign": {"agree": 9, "disagree": 0, "too_close_to_tell": 1}, "on_each_pair's_order": {"agree": 37, "disagree": 0, "too_close_to_tell": 8}, "mean_difference": -0.0367, "mean_absolute_difference_as_percent_of_the_mean_size": 17.7, "mean_absolute_difference_in_changes_between_members_as_percent_of_their_mean_size": 18.0}}}, {"quantity": "the work of separation, in J/m²", "methods_and_checks": ["DFT at 0 K in the DFT code, on the lowest form that a search with potentials found, but for any that was set aside. r²SCAN relaxed it, and PBEsol and RPBE are single points, scaled to their own bulk volumes. The parted faces keep the boundary's repeat, with no larger reconstruction, and may keep part of the boundary. This sort missed its lab check, of clean boundaries in metals. The median of three of our higher-energy boundaries stood for a polycrystal. The energies were measured hot, and ours are at 0 K. Works of separation are unchecked."], "members": [{"member": "0.0°, Σ3 (111)[1-10] symmetric tilt boundary", "r²SCAN": 1.76, "PBEsol": 1.99, "RPBE": 1.05}, {"member": "25.2°, Σ3 (441)/(225)[1-10] asymmetric tilt boundary", "r²SCAN": 1.89, "PBEsol": 2.14, "RPBE": 1.13}, {"member": "29.5°, Σ3 (771)/(113)[1-10] asymmetric tilt boundary", "r²SCAN": 1.86, "PBEsol": 2.11, "RPBE": 1.09}, {"member": "35.3°, Σ3 (110)/(114)[1-10] asymmetric tilt boundary", "r²SCAN": 1.85, "PBEsol": 2.09, "RPBE": 1.09}, {"member": "43.3°, Σ3 (55-1)/(117)[1-10] asymmetric tilt boundary", "r²SCAN": 1.81, "PBEsol": 2.04, "RPBE": 1.06}, {"member": "54.7°, Σ3 (22-1)/(001)[1-10] asymmetric tilt boundary", "r²SCAN": 1.69, "PBEsol": 1.95, "RPBE": 0.96}, {"member": "62.1°, Σ3 (77-5)/(-1 -1 11)[1-10] asymmetric tilt boundary", "note": "With all its atoms free, the cleaved cell's thin grains or its second boundary changed, and r²SCAN's work of separation was 1.54 J/m². So the half of it around that boundary was held, which can leave the work a few per cent high.", "r²SCAN": 1.6, "PBEsol": 1.83, "RPBE": 0.9}, {"member": "70.5°, Σ3 (11-1)/(-1-15)[1-10] asymmetric tilt boundary", "note": "A lower candidate was set aside, since its grains had distorted to their middles or its relaxation hadn't ended.", "r²SCAN": 1.63, "PBEsol": 1.79, "RPBE": 0.94}, {"member": "80.0°, Σ3 (55-7)/(-1-13)[1-10] asymmetric tilt boundary", "note": "A lower candidate was set aside, since its grains had distorted to their middles or its relaxation hadn't ended. The grains are distorted even in their middles (an atom's neighbours lie up to 0.15 Å from their places), so the two boundaries interact. ", "r²SCAN": 1.63, "PBEsol": 1.85, "RPBE": 0.91}, {"member": "90.0°, Σ3 (112)[1-10] symmetric tilt boundary", "r²SCAN": 1.8, "PBEsol": 2.01, "RPBE": 1.06}], "agreement": {"margin": 0.04, "all methods": {"on_each_member's_sign": {"agree": 10, "disagree": 0}, "on_each_pair's_order": {"agree": 28, "disagree": 0, "too_close_to_tell": 17}}, "PBEsol against r²SCAN": {"on_each_member's_sign": {"agree": 10, "disagree": 0}, "on_each_pair's_order": {"agree": 35, "disagree": 0, "too_close_to_tell": 10}, "mean_difference": 0.228, "mean_absolute_difference_as_percent_of_the_mean_size": 13.0, "mean_absolute_difference_in_changes_between_members_as_percent_of_their_mean_size": 23.8}, "RPBE against r²SCAN": {"on_each_member's_sign": {"agree": 10, "disagree": 0}, "on_each_pair's_order": {"agree": 29, "disagree": 0, "too_close_to_tell": 16}, "mean_difference": -0.733, "mean_absolute_difference_as_percent_of_the_mean_size": 41.8, "mean_absolute_difference_in_changes_between_members_as_percent_of_their_mean_size": 26.0}}}, {"quantity": "the excess volume, in Å³/Å²", "methods_and_checks": ["DFT at 0 K in the DFT code, on the lowest form that a search with potentials found, but for any that was set aside. r²SCAN relaxed it, and PBEsol and RPBE are single points, scaled to their own bulk volumes. The parted faces keep the boundary's repeat, with no larger reconstruction, and may keep part of the boundary. This sort missed its lab check, of clean boundaries in metals. The median of three of our higher-energy boundaries stood for a polycrystal. The energies were measured hot, and ours are at 0 K. Works of separation are unchecked."], "members": [{"member": "0.0°, Σ3 (111)[1-10] symmetric tilt boundary", "r²SCAN": 0.02}, {"member": "25.2°, Σ3 (441)/(225)[1-10] asymmetric tilt boundary", "r²SCAN": 0.15}, {"member": "29.5°, Σ3 (771)/(113)[1-10] asymmetric tilt boundary", "r²SCAN": 0.17}, {"member": "35.3°, Σ3 (110)/(114)[1-10] asymmetric tilt boundary", "r²SCAN": 0.19}, {"member": "43.3°, Σ3 (55-1)/(117)[1-10] asymmetric tilt boundary", "r²SCAN": 0.2}, {"member": "54.7°, Σ3 (22-1)/(001)[1-10] asymmetric tilt boundary", "r²SCAN": 0.23}, {"member": "62.1°, Σ3 (77-5)/(-1 -1 11)[1-10] asymmetric tilt boundary", "note": "With all its atoms free, the cleaved cell's thin grains or its second boundary changed, and r²SCAN's work of separation was 1.54 J/m². So the half of it around that boundary was held, which can leave the work a few per cent high.", "r²SCAN": 0.25}, {"member": "70.5°, Σ3 (11-1)/(-1-15)[1-10] asymmetric tilt boundary", "note": "A lower candidate was set aside, since its grains had distorted to their middles or its relaxation hadn't ended.", "r²SCAN": 0.28}, {"member": "80.0°, Σ3 (55-7)/(-1-13)[1-10] asymmetric tilt boundary", "note": "A lower candidate was set aside, since its grains had distorted to their middles or its relaxation hadn't ended. The grains are distorted even in their middles (an atom's neighbours lie up to 0.15 Å from their places), so the two boundaries interact. ", "r²SCAN": 0.26}, {"member": "90.0°, Σ3 (112)[1-10] symmetric tilt boundary", "r²SCAN": 0.23}]}]}